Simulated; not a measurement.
{"formula": "Ti4GaC2Bi", "space_group": "P-6m2", "property": "Bader charges", "method": {"name": "r²SCAN, with Bader's analysis of the density", "program": "our DFT code", "known_error": "In our tests on over 100 crystals, our DFT code's and VASP's mean charges of an element differed by 0.01 e in the median, and by about 0.3 e at most, in perchlorates, where our DFT code's match a calculation with all the electrons."}, "notes": ["A Bader charge is not an oxidation state: in a salt it's usually smaller, and in an alloy it also counts how the atoms share the space.", "Our own script averages the atoms' charges, and gives any maximum of the density on a bond between two like atoms of a non-metal or metalloid to those atoms.", "Electrons between the atoms, as in an electride, count as an atom's unless the density has a maximum there.", "The values leave out spin–orbit coupling."], "values": {"mean_charges_e": {"Ti": 1.5, "Ga": -0.95, "C": -2.12, "Bi": -0.79}, "mean_basin_volumes_Å3": {"Ti": 10.0, "Ga": 23.2, "C": 14.0, "Bi": 26.8}}, "structure": {"cell": {"a": 3.179, "c": 13.48}, "sites": [["Ti", "2g", 0, 0, 0.3235], ["Ti", "2h", "1/3", "2/3", 0.1603], ["Ga", "1a", 0, 0, 0], ["C", "2i", "2/3", "1/3", 0.2433], ["Bi", "1d", "1/3", "2/3", 0.5]], "relaxed_in": "r²SCAN", "starting_structure": "a calculated one from the Open Quantum Materials Database"}, "ground_state": {"method": "r²SCAN", "program": "our DFT code", "energy_above_hull_meV_per_atom": 66, "magnetic_order": "none"}, "run_times": {"this_property": ["Our DFT code, r²SCAN single point with Bader charges (8 atoms, 1,024 k-points): 31 s on 4 vCPUs (AMD EPYC)."]}}